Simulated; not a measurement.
{"material": "amorphous Sb₂₀Te₆₆Se₁₄", "nominal_atomic_percent": {"Sb": 20.0, "Se": 14.0, "Te": 66.0}, "how_its_cells_were_made": "A learned potential (a NEP) cooled 6 melts of about 100 atoms (starting temperature 1200 K) at 0.7 to 2.1 K/ps, under 0.3 GPa, and another, PET-MAD, annealed them. VASP, in r²SCAN+rVV10 without spin, then relaxed each glass's atoms and volume at 0 K. The melts were cooled under a load, which was chosen to bring six trial glasses near their measured densities. So fast a quench leaves more disorder than a real glass has, and the composition may really crystallise or unmix.", "cell": "Number 1 of 6. One cell's values scatter about the glass's.", "atoms_in_the_cell": {"Sb": 20, "Se": 14, "Te": 66}, "structure": {"method": "A learned potential's quench, last relaxed in r²SCAN+rVV10 by our DFT code.", "cubic_cell_side_angstrom": 15.068, "positions_angstrom": {"Sb": [[3.86, 12.51, 3.49], [0.27, 10.84, 11.03], [10.66, 3.66, 0.51], [8.12, 0.88, 3.97], [8.82, 0.56, 12.89], [4.56, 5.49, 11.37], [6.58, 4.44, 14.74], [3.48, 12.62, 14.56], [12.4, 9.62, 0.31], [8.42, 13.4, 9.58], [13.22, 11.21, 3.98], [13.41, 0.03, 5.94], [10.57, 0.05, 1.07], [3.73, 7.36, 1.4], [7.43, 12.63, 1.75], [3.97, 6.68, 5.34], [9.85, 9.72, 8.79], [13.49, 10.98, 7.76], [12.68, 8.21, 9.74], [0.46, 5.64, 11.18]], "Se": [[11.17, 1.49, 13.9], [9.41, 13.6, 3.23], [12.76, 12.02, 10.01], [13.14, 13.78, 3.46], [8.42, 10.98, 10.55], [11.22, 10.72, 2.33], [4.52, 10.99, 1.4], [8.36, 1.84, 1.54], [6.9, 6.69, 10.84], [10.25, 14.62, 11.0], [1.79, 5.22, 13.47], [0.54, 9.72, 8.65], [10.27, 7.83, 10.59], [9.09, 13.54, 14.48]], "Te": [[5.34, 14.82, 0.16], [0.31, 10.49, 2.25], [13.27, 5.62, 8.68], [4.95, 9.96, 11.35], [4.57, 2.44, 5.36], [0.77, 5.07, 2.65], [14.09, 14.76, 10.87], [3.55, 4.66, 2.4], [12.2, 12.14, 13.39], [7.88, 8.42, 7.25], [6.12, 7.57, 3.42], [2.26, 10.4, 4.91], [7.08, 3.59, 5.49], [2.81, 14.76, 12.16], [0.06, 12.97, 6.59], [10.11, 3.83, 10.91], [4.34, 13.93, 6.63], [9.26, 9.16, 4.97], [9.85, 9.48, 14.06], [10.96, 5.36, 5.24], [1.99, 5.5, 7.57], [1.46, 13.36, 1.72], [0.35, 3.79, 5.21], [11.75, 8.08, 5.61], [12.52, 2.05, 2.63], [10.62, 2.18, 4.79], [14.02, 8.26, 12.24], [7.99, 9.87, 0.92], [3.79, 1.91, 14.3], [7.75, 1.59, 8.13], [12.83, 6.97, 1.71], [12.88, 5.12, 14.35], [1.35, 1.12, 5.0], [6.25, 14.18, 11.3], [13.88, 1.62, 8.51], [1.91, 1.24, 1.56], [14.84, 13.11, 13.24], [0.34, 1.75, 12.45], [13.22, 3.58, 11.86], [1.87, 13.28, 9.86], [5.18, 1.63, 9.22], [13.08, 13.56, 0.69], [1.03, 7.06, 0.02], [9.07, 5.33, 13.84], [7.93, 4.82, 9.4], [4.81, 4.34, 8.67], [5.03, 0.67, 3.09], [10.34, 12.04, 6.2], [14.75, 6.81, 6.56], [1.58, 1.59, 7.78], [2.61, 7.27, 9.74], [7.0, 13.1, 6.3], [6.5, 11.26, 4.26], [10.68, 2.87, 8.37], [10.34, 6.03, 2.61], [2.06, 3.17, 10.65], [4.11, 12.05, 8.73], [7.0, 5.0, 2.94], [1.61, 7.71, 3.95], [5.47, 6.98, 14.19], [11.06, 14.4, 7.45], [4.13, 9.15, 6.69], [6.19, 11.9, 12.95], [2.54, 9.59, 12.6], [14.72, 2.54, 0.53], [5.88, 2.93, 12.37]]}}, "density": {"method": "The volume that VASP's r²SCAN+rVV10 gave after the learned potential's quench.", "known_error": "It was about 4% under the measured density in 32 chalcogenide glasses and films.", "g_per_cm3": 5.81}, "thermal_conductivity": {"method": "Calculated by the harmonic theory of Allen and Feldman, in r²SCAN+rVV10 without spin, by our plane-wave PAW DFT code. That relaxed the cell's atoms again at its volume, to 0.003 eV/Å, and found its force constants by perturbation theory, at 300 eV and Γ. They were interpolated to 4×4×4 wavevectors. The long-ranged forces of the Born charges are left out in this cell, where the filled and empty levels at that k-point, which may be a defect's, lie within 0.5 eV, and the levels there are smeared by 0.05 eV. A mode's diffusivity sums its couplings to the others by the heat flux, and we gave that sum's delta function a Gaussian's standard deviation of 0.26 meV, which is four spacings of the lower half of the modes. The modes have Bose–Einstein statistics, and the structure is frozen at every temperature. Anharmonicity, the long free paths of sound waves, any electrons' heat and a film's interfaces are left out.", "known_error": "It usually reads low, and it failed its check on changes. For about 35 chalcogenide glasses and films at room temperature, it gave a median of about 0.75 of the measured value, and 0.6 to 1.15 for eight in ten. Most bulk selenides read about 0.7, as did Ge₂Sb₂Te₅, the best-measured film, while one laboratory's films and two Te-rich glasses mostly read high. It followed the changes among bulk Ge–Ga–Se glasses, but among like tellurides it did worse than assuming none. Other temperatures are unchecked, and many such glasses soften or crystallise below 600 K.", "at_300_k_w_per_m_k": 0.16, "along_x_y_and_z_at_300_k_w_per_m_k": [0.163, 0.144, 0.175], "by_temperature_w_per_m_k": {"100 K": 0.151, "150 K": 0.157, "200 K": 0.159, "250 K": 0.16, "300 K": 0.16, "400 K": 0.161, "500 K": 0.161, "600 K": 0.161}}, "notes_on_the_results": {"remarks": ["2 of the 6 melts showed Bragg peaks at first, and ended amorphous only when cooled again, faster."]}, "run_times": ["r²SCAN+rVV10 relaxation, perturbation theory and Allen–Feldman sums in our DFT code (100 atoms): 3,030 s on 16 vCPUs (AMD EPYC)."]}